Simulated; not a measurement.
{"formula": "MgZnTe2", "space_group": "P-4m2", "property": "point defect", "of": {"defect": "Co on Mg's site"}, "method": {"name": "r²SCAN+rVV10 supercell at one k-point, searched from several starting structures in PBEsol, corrected for its size, and set against HSE06's band edges", "program": "VASP 6.6.1, with our DFT code for the band edges and the permittivity, and pydefect 0.10.1 for the correction", "known_error": "Twenty-nine levels of Ti to Cu, nearly all in tetrahedral semiconductors, were 0.2 eV from measured ones on average, but both in gaps of over 3.5 eV were 0.8 too high; formation energies were 0.5 eV off for Schottky and Frenkel pairs, nearly all in halides, and a like calculation of neutral oxygen vacancies was 0.8 eV off."}, "notes": ["Charges from +3 to −3 were calculated, in a supercell of 48 atoms whose images lie 11.7 Å apart. There, at one mean-value k-point, away from Γ, VASP relaxed 37 defect structures with PBEsol, and then, with r²SCAN+rVV10, the best at each charge that the defect held. A relaxation stops, often at its first step in the second functional, once it is predicted to gain under 4 meV more in the first or 8 meV in the second, and that gain is counted. One that runs out of steps may have up to 50 meV left. The size correction (after Kumagai and Oba) uses a static permittivity of 8.6 to 8.8 by axis.", "The remaining notes are on the crystal's structure and ground state.", "The gap in r²SCAN+rVV10 is typically 20 to 30% too narrow, by our tests.", "With spin–orbit coupling a gap in r²SCAN+rVV10 is usually too narrow, so it needn't be nearer the real one than the gap without."], "caution": "Some of these results are doubtful; see the notes after them.", "values": {"host_band_gap_eV": 2.54, "stable_charges": [0, -1], "further_charges_may_be_stable": true, "transition_levels": [{"charges": "0/-1", "above_valence_band_eV": 1.84, "below_conduction_band_eV": 0.7}], "formation_energy_with_fermi_level_at_valence_band_top_eV": {"+2": 1.07, "+1": 0.46, "0": 0.43, "-1": 2.27, "-2": 5.68}, "formation_energy_with_fermi_level_in_mid_gap_eV": 0.43, "growth_for_these_energies": {"favours_the_defect": "most", "chemical_potentials_from_elements_at_0_K_eV": {"Co": 0.0, "Mg": -1.77}, "in_equilibrium_with": ["the phases into which the crystal would decompose, in its place", "elemental Co", "solid MgTe from the Materials Project", "solid CoTe₂ from the Materials Project"]}, "unpaired_electrons": {"0": 3, "-1": 2}, "capture_of_a_carrier": {"charge_before": -1, "captures": "hole", "zero_phonon_line_eV": 1.84, "relaxation_energy_eV": 0.18, "mean_phonon_energy_meV": 21, "huang_rhys_factor": 8.9, "classical_barrier_to_nonradiative_capture_eV": 3.77, "emission_peak_if_radiative_eV": 1.66, "emission_width_at_300_K_eV": 0.23}}, "structure": {"cell": {"a": 4.409, "c": 6.319}, "sites": [["Mg", "1a", 0, 0, 0], ["Zn", "1c", 0.5, 0.5, 0.5], ["Te", "2g", 0, 0.5, 0.2651]], "relaxed_in": "r²SCAN+rVV10", "starting_structure": "a calculated one, made by putting other elements into a structure from the Materials Project or the Crystallography Open Database and relaxing it with the learned potential PET-OMat"}, "ground_state": {"method": "r²SCAN+rVV10", "program": "our DFT code", "energy_above_hull_meV_per_atom": 21, "magnetic_order": "none"}, "notes_on_the_results": {"notes": ["Aligned by the mean electrostatic potential, HSE06's valence-band top lies 0.27 eV below r²SCAN+rVV10's, and its conduction-band bottom 0.17 eV above r²SCAN+rVV10's, whose gap is 2.11 eV with the supercell's settings. These values leave out spin–orbit coupling, which narrows the ground state's gap by 0.26 eV. Unless it is said below, a deep level stays put while those edges move, so its depth changes by that edge's shift.", "No positive state was found to be stable in the gap (though the crossing (+1/0) lies only 0.03 eV inside the valence band).", "At a charge of 0, with three unpaired electrons and 90% of the atoms' spin on one Co, it has 4 Te at 2.62 Å, where Mg had 4 Te at 2.77 Å. At a charge of −1, with two unpaired electrons and 97% of the atoms' spin on one Co, it has 4 Te at 2.59 to 2.63 Å, where Mg had 4 Te at 2.77 Å.", "These energies put the crystal 21 meV per atom above its competing phases of other formulas, which is within the functional's error, so it is taken as level with them, which narrows the chemical potentials' range or fixes them.", "At a charge of −1 the defect can capture a hole from the valence-band top, which frees 1.84 eV. The atoms then move, by 2.6 amu^½ Å in mass-weighted distance, and give 0.18 eV to phonons, so the emission peaks at 1.66 eV. Of that relaxation, 0.08 eV is the correction for the cell's size, mostly for the ions' polarisation beyond it. The motion and its forces are only those within the cell. By the forces that set off that motion, the phonons' mean energy is 21 meV, and so the Huang–Rhys factor is 8.9. That makes the band 0.14 eV wide at half its height in the cold, and 0.23 eV at 300 K. The two states' parabolas cross 3.8 eV up, which is the classical barrier to capture without light. Any error in HSE06's gap passes into these energies. Stiff modes rule the phonons' mean energy, so the Huang–Rhys factor is a lower bound. This isn't the light of a transition within Co's own d or f shells, which wasn't calculated. In our tests in GaN, this method's emission peaks were 0.15 to 0.9 eV too low.", "Where Co has a partly filled d or f shell, its levels are less sure, since r²SCAN misplaces such a shell. At a charge of +3 a state with two unpaired electrons lay lowest in PBEsol, but had some of its charge in a band. So the one that was kept, with no unpaired electrons, may be an excited state, and that charge more stable than it seems.", "With the Fermi level at the valence-band top, the formation energy is 1.73 eV at a charge of +3 and 9.69 eV at −3. By these runs those charges are never stable, and in a larger cell the defect may not keep them.", "With the Fermi level less than 0.28 eV below the conduction-band bottom its energy is below zero, so it would form until it had pushed the Fermi level back.", "At a charge of +2, where it isn't stable, the last carriers may be the band's own, which only so small a cell holds near the defect. Only the nearest neighbours are listed, so longer bonds may be left out. HSE06 often makes so wide a gap too narrow, by a few tenths of an eV or, in the widest, by over 2 eV, so levels may lie further from one edge or both than is given, and one just inside the true gap may be missed. The edges' error also passes into the formation energies of charged states, and of those with a shallow or localised carrier.", "The remaining notes are on the crystal's structure and ground state.", "Another structure of this formula, one from Alexandria in space group I-42d, lies 6 meV per atom below the crystal."]}, "run_times": {"this_property": ["Our DFT code, r²SCAN single point, 2 runs (4 atoms): 5 s (72 k-points) and 7 s (294 k-points) on 4 vCPUs (AMD EPYC).", "Our DFT code, r²SCAN single point with band energies, 2 runs (4 atoms, 72 k-points): 5 s (bands at 10 k-points) and 9 s (bands at 63 k-points) on 4 vCPUs (AMD EPYC).", "Our DFT code, HSE06 single point with band energies (4 atoms, 72 k-points, bands at 2 k-points): 29 s on 16 vCPUs (AMD EPYC).", "Our DFT code, r²SCAN single point with band energies (4 atoms, 245 k-points, bands at 4 k-points): 4 s on 4 vCPUs (Intel Xeon 6975P-C).", "Our DFT code, r²SCAN DFPT Γ-point phonons, permittivity and Born charges with their ground state (4 atoms, 108 k-points, 256-point k-mesh for the density and further k-points of its own for the field's response): 42 s on 4 vCPUs (Intel Xeon 6975P-C).", "pydefect, finite-size charge corrections, 44 runs: 2 to 3 s each on 4 vCPUs, summing to 1.8 min.", "Its runs, timed or not, include those on the perfect crystal, and any on an element, but not those behind its hull of competing phases."]}}